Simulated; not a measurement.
{"formula": "BaRuO3", "space_group": "R-3m", "property": "relaxed structure and ground state", "method": {"name": "PBEsol", "program": "dft", "in_general": "The crystal is relaxed with density functional theory in a plane-wave PAW code, using PBEsol, a GGA functional, with spin. DFT starts from a learned potential's guess (PET-MAD or PET-OMat) where that lies near the starting structure, and from the starting structure too where the guess goes far. A few collinear magnetic orders are tried wherever a moment survives, and the relaxation keeps the starting symmetry unless such an order lowers it. All this is at 0 K, for perfectly ordered crystals, without zero-point energy, spin–orbit coupling, a Hubbard U or long-range dispersion forces."}, "notes": ["This is the lowest state found from nine collinear starts."], "values": {"volume_Å3_per_atom": 13.4, "density_g_per_cm3": 7.1, "formation_energy_eV_per_atom": -1.907, "band_gap_eV": 0.0, "magnetic_order": "none"}, "structure": {"cell": {"a": 5.689, "c": 21.512}, "sites": [["Ba", "3a", 0, 0, 0], ["Ba", "6c", 0, 0, 0.2187], ["Ru", "3b", 0, 0, 0.5], ["Ru", "6c", 0, 0, 0.3829], ["O", "9e", 0.5, 0, 0], ["O", "18h", 0.1567, 0.8433, 0.5588]], "relaxed_in": "PBEsol", "starting_structure": "a calculated one from the Materials Project", "before_relaxation": {"space_group": "R-3m", "cell": {"a": 5.795, "c": 21.589}, "sites": [["Ba", "3a", 0, 0, 0], ["Ba", "6c", 0, 0, 0.2179], ["Ru", "3b", 0, 0, 0.5], ["Ru", "6c", 0, 0, 0.3831], ["O", "9e", 0.5, 0, 0], ["O", "18h", 0.156, 0.844, 0.5585]]}}, "notes_on_the_results": {"notes": ["Relaxed BaRuO₃: space group R-3m, 15 atoms in the primitive cell, 13.40 Å³ per atom, 7.10 g/cm³", "Neighbours: Ba1 has 12 O (6 at 2.84 and 6 at 2.90 Å) [BaO₁₂ cuboctahedron]. Ba2 has 12 O (6 at 2.85, 3 at 2.95 and 3 at 2.96 Å) [BaO₁₂ anticuboctahedron]. Ru1 has 6 O at 2.00 Å and 2 Ru at 2.52 Å [RuO₆ octahedron, angles 84 to 96°]. Ru2 has 6 O (3 at 1.96 and 3 at 1.99 Å) and 1 Ru at 2.52 Å [RuO₆ octahedron, angles 85 to 93°]. O1 has 2 Ru at 1.96 Å (180° apart) and 4 Ba (2 at 2.84 and 2 at 2.96 Å). O2 has 2 Ru at 1.99 and 2.00 Å (78° apart) and 4 Ba (2 at 2.85, 1 at 2.90 and 1 at 2.95 Å). The shortest Ba–Ru distance is 3.45 Å and Ba–Ba 3.98 Å.", "Formation energy: −1.907 eV per atom, from bcc Ba (space group Im-3m), hcp Ru (space group P6_3/mmc) and O₂ molecules.", "Magnetism: no moments.", "Band gap (PBEsol): none, so it is a metal. The density of states at the Fermi level, averaged over about 0.1 eV, is 0.47 per eV per atom."]}, "run_times": {"this_calculation": ["PBEsol single point, 15 runs: from 5 s (15 atoms, 100 k-points, light settings) to 14 s (30 atoms, 50 k-points, spin-polarised, light settings) on 4 vCPUs (AMD EPYC), summing to 2.5 min.", "PBEsol single point, 9 runs (spin-polarised): from 7 s (30 atoms, 54 k-points, light settings) to 72 s (15 atoms, 500 k-points) on 16 vCPUs, summing to 3.2 min.", "PBEsol relaxation, 2 runs (15 atoms, 196 k-points, spin-polarised, 6 steps): 15 to 21 s each on 16 vCPUs.", "PBEsol single point with band energies (15 atoms, 245 k-points, bands at 151 k-points): 10 s on 16 vCPUs (Intel Xeon).", "Together these used 73 vCPU-minutes."]}}